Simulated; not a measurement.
{"material": "amorphous Hf₅₄Y₃₈Al₈ oxynitride with 19% N", "family": "amorphous high-κ oxides", "design": {"base": "Hf", "second": "Y", "second_percent": 38, "third": "Al", "third_percent": 8, "fourth": null, "fourth_percent": 0, "nitrogen": 19}, "nominal_atomic_percent": {"Al": 3.06, "Hf": 20.64, "N": 11.74, "O": 50.04, "Y": 14.52}, "method": "One cell of this glass, which learned potentials quenched from the melt and DFT then relaxed. One cell's values scatter about the glass's. Springs kept the hot anions from pairing. So fast a quench leaves more disorder than a real glass has, and the composition may really crystallise or unmix. VASP then calculated the cells in r²SCAN+rVV10 at one k-point, without spin. A learned potential proposes how the ions follow a strain or a field, and directions in which it slides are pinned. That can leave one cell's modulus a fifth too high. The moduli are Voigt's averages, an upper bound. Neighbours are counted within 1.32 times the cation's usual distance to its three nearest anions, and their means are over the cations. The mean bond length averages each kind of bond's median. The formation energy is from the elements' crystals and molecules, with no correction. The electrons' responses are plain r²SCAN's. The spectrum is of independent electrons on a finer mesh, with the empty bands raised by HSE06's shift. Tauc's line is fitted where α is 30,000 to 200,000 per cm, and no gap is given where it ends well below the cells' lowest transitions. The index is at 633 nm, from ε∞ in a finite field, with that spectrum's dispersion.", "check_against_measurements": {"summary": "Against measurements on dense films and bulk glasses of oxides and oxynitrides, this method's mean error, and its root-mean-square error in a change, were: density 1% low and 5% (45 cases); Young's modulus 18% low and 21% (29 cases); index 1% high and 3% (34 cases); dielectric constant κ 3% low and 37% (76 cases); Tauc gap 13% low and 23% (31 cases, and 1 with no value). Over amorphous materials of all sorts, they were 1% high and 2% for 50 bond lengths, and 1% high and 13% for 53 coordination numbers. No formation energy or thermal conductivity was compared.", "properties": {"density": {"bar": "met", "least_change_taken_as_resolved": "12%"}, "Young's modulus": {"bar": "missed, with an error in a change of 21% (23% among films), against a bar of 11% and 64% for predicting no change", "least_change_taken_as_resolved": "26%"}, "refractive index": {"bar": "missed, with an error in a change of 4.1% among films, against a bar of 3.5% and 19% for predicting no change", "least_change_taken_as_resolved": "7%"}, "dielectric constant κ": {"bar": "missed, with an error in a change of 37% (45% among films), against a bar of 15% and 90% for predicting no change", "least_change_taken_as_resolved": "57%"}, "Tauc gap": {"bar": "missed, with an error in a change of 23%, against a bar of 9% and 39% for predicting no change", "least_change_taken_as_resolved": "26%"}, "mean bond length": {"bar": "missed, with an error in a change of 2.7% among films, against a bar of 2% and 22% for predicting no change", "least_change_taken_as_resolved": "4%"}, "mean coordination number": {"bar": "missed, with an error in a change of 13% (15% among films), against a bar of 10% and 69% for predicting no change", "least_change_taken_as_resolved": "17%"}}}, "atoms_in_the_cell": {"Al": 3, "Hf": 21, "N": 12, "O": 51, "Y": 15}, "density_g_per_cm3": 7.549, "youngs_modulus_gpa": 141.089, "mean_coordination": 6.103, "mean_bond_length_angstrom": 2.18, "formation_energy_ev_per_atom": -3.331, "static_dielectric_constant": 21.658, "refractive_index": 2.154, "tauc_gap_ev": 4.05, "bulk_modulus_gpa": 136.036, "shear_modulus_gpa": 53.155, "electronic_dielectric_constant": 4.447, "hse06_gap_between_levels_at_gamma_ev": 3.966, "failures": [], "structure_from_the_learned_potential": {"cubic_cell_side_angstrom": 11.078, "positions_angstrom": {"Al": [[3.252, 2.869, 7.352], [8.181, 3.682, 2.81], [9.452, 2.524, 5.691]], "Hf": [[8.457, 10.195, 9.644], [2.246, 8.331, 7.308], [5.173, 5.805, 7.471], [2.951, 11.043, 7.987], [5.6, 5.246, 0.04], [10.849, 5.058, 3.607], [10.095, 7.601, 8.704], [7.586, 0.518, 4.367], [5.63, 3.904, 4.874], [0.685, 7.912, 3.741], [3.671, 7.697, 1.199], [8.832, 6.503, 1.074], [5.377, 8.539, 9.542], [5.404, 2.242, 1.882], [8.876, 8.487, 3.721], [3.347, 9.199, 4.363], [0.287, 11.018, 9.85], [6.122, 6.827, 3.51], [7.986, 2.092, 0.005], [0.193, 8.325, 0.484], [10.014, 0.483, 2.032]], "N": [[10.24, 6.7, 4.605], [4.45, 6.892, 10.497], [4.285, 3.075, 3.542], [1.126, 10.12, 7.741], [4.428, 3.707, 0.543], [7.514, 7.663, 2.268], [9.21, 0.409, 0.025], [5.998, 7.551, 7.948], [10.27, 9.208, 10.008], [2.141, 7.843, 5.29], [9.599, 4.877, 1.992], [10.277, 7.882, 2.124]], "O": [[8.915, 6.292, 7.854], [6.479, 0.929, 0.624], [5.506, 2.329, 6.065], [7.104, 9.051, 10.666], [6.639, 10.392, 8.511], [2.25, 8.721, 2.527], [1.937, 7.374, 0.173], [9.318, 3.733, 7.086], [3.666, 9.204, 8.595], [4.36, 9.458, 0.673], [4.71, 6.086, 2.008], [4.778, 5.949, 4.939], [10.859, 9.553, 4.327], [9.002, 9.128, 7.766], [9.379, 3.834, 4.46], [0.911, 7.139, 8.336], [8.481, 9.861, 5.211], [0.71, 1.601, 2.196], [5.745, 0.367, 3.129], [4.085, 1.732, 8.496], [2.376, 0.119, 9.983], [8.372, 10.385, 2.73], [7.0, 3.555, 1.295], [9.505, 3.503, 10.096], [10.99, 1.8, 6.298], [7.081, 5.015, 3.735], [7.103, 2.5, 3.765], [9.793, 1.109, 4.141], [6.706, 4.781, 6.61], [1.746, 4.339, 0.289], [3.702, 1.372, 1.158], [2.665, 11.047, 3.78], [6.145, 10.878, 5.684], [7.257, 2.447, 9.258], [1.625, 5.995, 3.146], [3.605, 9.988, 6.186], [2.667, 1.516, 6.343], [5.572, 4.762, 9.111], [1.235, 3.855, 4.499], [8.252, 1.316, 6.204], [7.554, 5.747, 10.77], [3.201, 6.462, 7.57], [0.663, 1.945, 10.242], [0.461, 10.362, 0.887], [10.214, 6.72, 10.597], [9.927, 0.587, 8.518], [9.144, 2.308, 1.825], [2.044, 3.654, 8.456], [4.89, 8.515, 3.286], [3.927, 4.196, 6.461], [7.408, 7.491, 5.002]], "Y": [[2.62, 5.563, 5.358], [2.334, 5.823, 9.66], [4.413, 0.958, 4.856], [8.569, 5.605, 5.783], [10.186, 10.696, 6.438], [10.902, 3.356, 0.676], [3.082, 4.406, 2.151], [2.491, 10.851, 1.523], [6.425, 9.925, 1.57], [6.482, 1.32, 7.638], [7.006, 9.071, 6.667], [1.108, 1.684, 4.447], [10.852, 2.751, 8.348], [2.972, 2.393, 10.417], [7.928, 4.548, 8.827]]}}, "structure_relaxed_by_dft": {"cubic_cell_side_angstrom": 11.058, "positions_angstrom": {"Al": [[3.256, 2.86, 7.331], [8.177, 3.681, 2.807], [9.431, 2.501, 5.655]], "Hf": [[8.447, 10.195, 9.631], [2.279, 8.327, 7.291], [5.16, 5.792, 7.453], [2.955, 11.029, 7.99], [5.598, 5.226, 0.057], [10.827, 5.054, 3.59], [10.081, 7.596, 8.682], [7.567, 0.514, 4.358], [5.631, 3.894, 4.874], [0.678, 7.915, 3.737], [3.685, 7.674, 1.213], [8.821, 6.5, 1.059], [5.376, 8.532, 9.541], [5.399, 2.242, 1.887], [8.844, 8.467, 3.713], [3.348, 9.182, 4.344], [0.301, 10.986, 9.815], [6.11, 6.801, 3.508], [7.967, 2.111, 0.016], [0.204, 8.301, 0.488], [9.992, 0.469, 2.028]], "N": [[10.218, 6.698, 4.599], [4.435, 6.878, 10.488], [4.271, 3.075, 3.556], [1.119, 10.119, 7.783], [4.424, 3.689, 0.541], [7.497, 7.654, 2.257], [9.197, 0.424, 0.039], [5.993, 7.532, 7.943], [10.22, 9.191, 10.009], [2.139, 7.831, 5.275], [9.578, 4.869, 1.983], [10.247, 7.886, 2.116]], "O": [[8.917, 6.265, 7.842], [6.457, 0.936, 0.629], [5.485, 2.32, 6.057], [7.105, 9.03, 10.655], [6.617, 10.365, 8.501], [2.252, 8.7, 2.52], [1.946, 7.342, 0.2], [9.292, 3.714, 7.052], [3.671, 9.205, 8.609], [4.366, 9.438, 0.646], [4.712, 6.052, 2.004], [4.775, 5.957, 4.946], [10.846, 9.577, 4.305], [8.984, 9.111, 7.743], [9.369, 3.825, 4.437], [0.92, 7.158, 8.325], [8.462, 9.847, 5.195], [0.689, 1.62, 2.183], [5.731, 0.366, 3.123], [4.091, 1.733, 8.477], [2.402, 0.128, 10.001], [8.346, 10.37, 2.722], [6.981, 3.571, 1.298], [9.476, 3.485, 10.074], [10.97, 1.792, 6.274], [7.082, 5.005, 3.724], [7.079, 2.502, 3.759], [9.74, 1.123, 4.137], [6.694, 4.76, 6.601], [1.735, 4.318, 0.276], [3.665, 1.408, 1.209], [2.659, 11.02, 3.769], [6.113, 10.855, 5.67], [7.235, 2.432, 9.249], [1.612, 5.998, 3.131], [3.584, 9.935, 6.198], [2.663, 1.504, 6.334], [5.554, 4.753, 9.101], [1.252, 3.841, 4.451], [8.225, 1.312, 6.197], [7.55, 5.734, 10.74], [3.191, 6.457, 7.544], [0.665, 1.933, 10.189], [0.466, 10.337, 0.876], [10.219, 6.709, 10.576], [9.89, 0.581, 8.51], [9.102, 2.296, 1.837], [2.052, 3.648, 8.431], [4.874, 8.486, 3.242], [3.93, 4.19, 6.445], [7.392, 7.479, 4.989]], "Y": [[2.612, 5.547, 5.35], [2.324, 5.818, 9.648], [4.395, 0.963, 4.839], [8.557, 5.595, 5.778], [10.162, 10.673, 6.43], [10.883, 3.318, 0.666], [3.043, 4.37, 2.153], [2.522, 10.807, 1.466], [6.422, 9.905, 1.564], [6.455, 1.312, 7.632], [6.988, 9.052, 6.654], [1.11, 1.665, 4.425], [10.821, 2.736, 8.32], [2.974, 2.403, 10.393], [7.901, 4.536, 8.796]]}}, "run_times": ["melt and quench on the learned potential PET-MAD-S 1.6, 5 runs (102 atoms): 5,350 to 8,673 s each on 4 vCPUs (AMD EPYC).", "r²SCAN+rVV10 relaxation in VASP, 6 runs (102 atoms): 270 to 1,418 s each on 16 vCPUs (AMD EPYC, Intel Xeon).", "r²SCAN response to a field in VASP, 4 runs (102 atoms): 1,248 to 1,369 s each on 16 vCPUs (AMD EPYC, Intel Xeon).", "r²SCAN+rVV10 force constants in VASP, 4 runs (102 atoms): 494 to 655 s each on 16 vCPUs (Intel Xeon).", "r²SCAN+rVV10 elastic constants in VASP, 6 runs (102 atoms): 856 to 2,097 s each on 16 vCPUs (AMD EPYC, Intel Xeon).", "HSE06 levels in VASP, 4 runs (102 atoms): 267 to 304 s each on 16 vCPUs (AMD EPYC, Intel Xeon).", "r²SCAN optical spectrum in VASP, 4 runs (102 atoms): 650 to 1,498 s each on 16 vCPUs (AMD EPYC).", "melt and quench on the learned potential PET-MAD-S 1.6 (with VASP's single points, to correct its pressure) (102 atoms): 8,596 s on 4 vCPUs (AMD EPYC)."]}